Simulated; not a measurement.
{"formula": "C22H12S", "space_group": "P2_1", "property": "refractive index and optical absorption", "method": {"name": "r²SCAN+rVV10 by independent particles, moved to HSE06's gap, without excitons, local fields, phonons or spin–orbit coupling", "program": "dft", "known_error": "In our tests on three crystals of molecules or rare-gas atoms the refractive index was 6 to 9% too high, partly because their relaxed cells are denser than the measured ones."}, "notes": ["Local fields, which are strong in a molecule or a molecular ion, would lower the index most along its bonds, and can halve the birefringence.", "The onsets rest on HSE06's gap, which is too narrow in such crystals, and leave out excitons, which lower a real edge and so take back much of that error, or reverse it. In our two tests, that gap lay 0.3 and 0.4 eV above the measured edge of absorption.", "Coordinates of k are in the reciprocal axes of the conventional cell.", "The remaining notes are on the crystal's structure and ground state.", "In a crystal of molecules, the gap in r²SCAN+rVV10 was typically 35 to 45% narrower than by G₀W₀ in our tests."], "structure": {"cell": {"a": 8.196, "b": 3.794, "c": 21.163, "beta": 91.56}, "sites": [["C", "2a", 0.0249, -0.008, 0.0786], ["C", "2a", 0.0308, 0.7628, 0.7989], ["C", "2a", 0.0583, 0.8996, 0.737], ["C", "2a", 0.0752, 0.3996, 0.3062], ["C", "2a", 0.1253, 0.1326, 0.1846], ["C", "2a", 0.1336, 0.6159, 0.9066], ["C", "2a", 0.1343, 0.1921, 0.6098], ["C", "2a", 0.1489, 0, 0.1225], ["C", "2a", 0.1595, 0.7528, 0.8451], ["C", "2a", 0.1717, 0.3244, 0.5502], ["C", "2a", 0.2185, 0.029, 0.7219], ["C", "2a", 0.2281, 0.2705, 0.2896], ["C", "2a", 0.2527, 0.1383, 0.23], ["C", "2a", 0.2526, 0.1734, 0.659], ["C", "2a", 0.2647, 0.6039, 0.9505], ["C", "2a", 0.3162, 0.8784, 0.8294], ["C", "2a", 0.3266, 0.4456, 0.5381], ["C", "2a", 0.3398, 0.0123, 0.7678], ["C", "2a", 0.4087, 0.3003, 0.6448], ["C", "2a", 0.4178, 0.725, 0.9344], ["C", "2a", 0.4435, 0.8635, 0.8748], ["C", "2a", 0.4459, 0.4344, 0.5862], ["H", "2a", 0.0444, 0.8892, 0.0316], ["H", "2a", 0.0772, 0.3306, 0.5133], ["H", "2a", 0.2449, 0.4921, 0.9969], ["H", "2a", 0.2693, 0.9044, 0.111], ["H", "2a", 0.3274, 0.276, 0.3245], ["H", "2a", 0.3718, 0.0395, 0.2176], ["H", "2a", 0.354, 0.5497, 0.4919], ["H", "2a", 0.4318, 0.0304, 0.4221], ["H", "2a", 0.4617, 0.103, 0.7582], ["H", "2a", 0.4369, 0.4604, 0.1373], ["H", "2a", 0.5046, 0.2953, 0.681], ["H", "2a", 0.5186, 0.7084, 0.9685], ["S", "2a", 0.0671, 0.5558, 0.3832]], "relaxed_in": "r²SCAN+rVV10", "starting_structure": "a measured one from the Crystallography Open Database"}, "values": {"refractive_index_at_long_wavelengths": 2.21, "electronic_permittivity": 4.89, "refractive_index_at_589_nm": 2.6, "refractive_index_at_589_nm_by_polarisation": {"along b": 1.86, "at 28° from a": 2.37, "at 29° from c": 3.35}, "birefringence_at_long_wavelengths": 0.847, "birefringence_at_589_nm": 1.494, "abbe_number": null, "onset_of_direct_absorption_at_1_per_μm_eV": 2.6, "onset_above_band_gap_eV": 0.11, "onset_of_direct_absorption_at_10_per_μm_eV": 2.6, "direct_absorption_at_589_nm_per_μm": 0, "efficiency_of_an_ideal_solar_cell_0.5_μm_thick_by_direct_absorption_percent": 9.1}, "ground_state": {"method": "r²SCAN+rVV10", "program": "dft", "energy_above_hull_meV_per_atom": 143, "magnetic_order": "none"}, "notes_on_the_results": {"notes": ["Every transition is moved up by 0.48 eV, which makes the least direct gap 2.60 eV, as in HSE06. The band gap in HSE06 is 2.49 eV, and without phonons nothing is absorbed between the two.", "The transition across r²SCAN+rVV10's least direct gap, at the zone-boundary point k = (0, 0.5, 0.5), is allowed: its Kane energy 2|p|²/m is 1.42 eV, as a mean over polarisations. Several states lie at each end, and the Kane energy is summed over those at one end.", "Some polarisation reaches 1 per μm at 2.60 eV, and at 3.04 eV all of them do, a spread of 0.44 eV. The first polarisation lies at 27° from c and the last along b, 90° apart.", "Up to 10 eV, the mean ε₂, smoothed by 0.1 eV, has 7 peaks, of which the lowest in energy and the most prominent are 12 at 2.7 eV, 5.1 at 3.8 eV, 7.7 at 4.6 eV and 4.7 at 5.1 eV.", "The mean index rises by 1.5464 from 656 to 486 nm, for an Abbe number of 1.0, which doesn't count, since the crystal absorbs at or near those wavelengths.", "Sunlight (AM1.5G) offers 6.3 mA/cm² above the band gap of 2.49 eV, of which a film 500 nm thick on a mirror, with no reflection at its front, absorbs 4.5 by direct transitions. With only the radiative loss of a perfect absorber with that gap, a film's efficiency would be 9.1%.", "The remaining notes are on the crystal's structure and ground state.", "Its volume ends 6% smaller than in the measured structure from which it began. The calculation leaves out thermal and zero-point expansion."]}, "run_times": {"this_property": ["HSE06 single point with band energies (70 atoms, 18 k-points, bands at 7 k-points): 2.0 min on 32 vCPUs (Intel Xeon).", "r²SCAN+rVV10 single point with independent-particle optics (70 atoms, 24 k-points, 12-point k-mesh for the optics, 269 bands, k·p interpolation between the k-points): 39 s on 16 vCPUs (AMD EPYC).", "r²SCAN+rVV10 single point with independent-particle optics (70 atoms, 24 k-points, 1 k-point for the optics, 90 empty bands): 49 s on 16 vCPUs (Intel Xeon).", "Together these used 87 vCPU-minutes."]}}